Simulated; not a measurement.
{"formula": "RbAlSiO4", "space_group": "Pna2_1", "property": "point defect", "of": {"defect": "F on O's site", "site": ["O", "4a", 0.0097, 0.415, 0.5184]}, "method": {"name": "HSE06 supercell at one k-point, with the atoms held where r²SCAN left them after a search in PBEsol, and corrected for its size", "program": "VASP 6.6.1, with our DFT code for the band gap and the permittivities, and pydefect 0.10.1 for the correction"}, "notes": ["Only the nearest neighbours are listed, so longer bonds may be left out.", "The remaining notes are on the crystal's structure and ground state.", "The gap in r²SCAN is typically 20 to 30% too narrow, by our tests."], "caution": "Some of these results are doubtful; see the notes after them.", "structure": {"cell": {"a": 8.756, "b": 9.209, "c": 5.324}, "sites": [["Rb", "4a", 0.0011, 0.2065, 0], ["Al", "4a", 0.1875, 0.5832, 0.0196], ["Si", "4a", 0.1934, 0.416, 0.52], ["O", "4a", 0.0097, 0.415, 0.5184], ["O", "4a", 0.2423, 0.9595, 0.743], ["O", "4a", 0.2429, 0.0337, 0.2237], ["O", "4a", 0.2476, 0.7564, 0.1024]], "relaxed_in": "r²SCAN", "starting_structure": "a calculated one from the Materials Project"}, "values": {"host_band_gap_eV": 6.25, "stable_charges": [1, -1], "transition_levels": [{"charges": "+1/-1", "above_valence_band_eV": 5.17, "below_conduction_band_eV": 1.08}]}, "ground_state": {"method": "r²SCAN", "program": "our DFT code", "energy_above_hull_meV_per_atom": 0, "magnetic_order": "none"}, "notes_on_the_results": {"notes": ["Charges from +1 to −1 were calculated, in a supercell of 56 atoms whose images lie 10.2 Å apart. There, at one mean-value k-point, away from Γ, VASP relaxed twelve defect structures with PBEsol, and then, with r²SCAN, the best at each charge that the defect held. A relaxation stops, often at its first step in the second functional, once it is predicted to gain under 4 meV more in the first or 8 meV in the second, and that gain is counted. One that runs out of steps may have up to 50 meV left. The size correction (after Kumagai and Oba) uses a static permittivity of 6.5 to 7.7 by axis. Of three sites it is on the one that is lowest at a charge of +1, by 0.14 and 0.20 eV in PBEsol. Its other charges were started only there, and on another site its levels may differ. Of the four sites that O has, only three were calculated.", "VASP then ran HSE06 on three of the defect's structures and on the perfect cell, with the atoms held. Those are the states that were stable in r²SCAN or might become so, and the hybrid hasn't tested any other charge. The valence-band top is the perfect cell's highest level, moved by r²SCAN's step from its k-point to the true top, and the gap of 6.3 eV is HSE06's by our DFT code.", "As the Fermi level rises through the gap, the defect's charge goes from +1 to −1. (+1/−1) lies 5.17 eV above the valence-band top and 1.08 eV below the conduction-band bottom. It takes more than one electron at once (negative U), and there the charge 0 lies 0.10 eV higher.", "Counting from the valence-band top, the study from r²SCAN's energies, in the same gap, has (+1/0) at 5.12 eV; (0/−1) at 5.21 eV.", "At a charge of +1, it has 1 Si at 1.72 Å and 1 Al at 1.86 Å, where O had 1 Si at 1.61 Å and 1 Al at 1.73 Å. At a charge of −1, it has 1 Al at 1.79 Å and 1 Rb at 2.52 Å, where O had 1 Si at 1.61 Å and 1 Al at 1.73 Å (of which 1 Si is now 2.57 Å away), and lies 1.8 Å off the site, and one Rb atom has moved 0.9 Å away from the defect's site.", "HSE06 often makes so wide a gap too narrow, by a few tenths of an eV or, in the widest, by over 2 eV, so levels may lie further from one edge or both than is given, and one just inside the true gap may be missed."], "on_the_method": {"known_error": "Twenty donors' levels were 0.13 eV from measured ones on average, but the eight deeper than 0.1 eV were 0.3 off and the worst 1.2."}}, "run_times": {"this_property": ["Our DFT code, r²SCAN single point (28 atoms, 24 k-points): 16 s on 4 vCPUs (AMD EPYC).", "Our DFT code, HSE06 single point with band energies (28 atoms, 18 k-points, bands at 1 k-point): 2.0 min on 16 vCPUs (AMD EPYC).", "Our DFT code, r²SCAN single point with band energies (28 atoms, 54 k-points, bands at 4 k-points): 26 s on 4 vCPUs (AMD EPYC).", "Our DFT code, r²SCAN DFPT Γ-point phonons, permittivity and Born charges with their ground state (28 atoms, 24 k-points, further k-points of its own for the field's response): 70 s on 16 vCPUs (AMD EPYC).", "pydefect, finite-size charge corrections, 13 runs: 2 s each on 4 vCPUs, summing to 26 s.", "Its runs, timed or not, include those on the perfect crystal, and the semilocal search for the defect's structures."]}}